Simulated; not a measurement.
{"formula": "CaHgF6", "space_group": "R-3", "property": "magnetic ground state among collinear orders", "method": {"name": "r²SCAN", "program": "dft", "known_error": "On insulators without a U in our tests, it told rightly whether a magnet has a net moment or is an antiferromagnet in 124 of 135, missed measured ordered moments by 0.4 μB on average, and gave an order to 9 of 22 that really have none. Its competing phases and elements may have used any of our builds. Put on one zero, their energies agreed within 0.13 meV per atom in nine of ten, but about one magnetic run in fifty ended in another state."}, "notes": ["The moments are spins alone, and a site's is that within a sphere whose radius is about 0.4 of its atom's shortest bond.", "The values with spin–orbit coupling rest on a further run, with no atom moved and the spins started along c. All the others leave it out.", "The gap of a halide in r²SCAN is typically 25 to 35% too narrow, by our tests."], "caution": "Some of these results are doubtful; see the notes after them.", "values": {"magnetic_order": "ferromagnetic", "kind_of_order_is_decided_in_this_method": false, "net_moment_μB_per_formula_unit": 2.0, "magnetisation_T": 0.19, "site_moments_μB": {"Hg": 0.6, "F": 0.23}, "with_spin_orbit": {"sizes_of_spin_moments_μB": {"Hg": 0.6, "F": 0.22}, "net_spin_moment_μB_per_formula_unit": 1.96}, "without_it_on_the_same_k_points": {"sizes_of_spin_moments_μB": {"Hg": 0.6, "F": 0.23}, "net_spin_moment_μB_per_formula_unit": 2.0}, "list_of_orders": [{"order": "spins opposed in 2/3 of the Hg–Hg pairs at 5.26 Å and 1/3 at 5.99 Å", "energy_meV_per_magnetic_atom": -0.1}, {"order": "parallel spins", "energy_meV_per_magnetic_atom": 0}, {"order": "spins opposed in none of the Hg–Hg pairs at 5.26 Å and all at 5.99 Å", "energy_meV_per_magnetic_atom": 0.5}, {"order": "spins opposed in 2/3 of the Hg–Hg pairs at 5.26 Å and 2/3 at 5.99 Å", "energy_meV_per_magnetic_atom": 2.1}]}, "structure": {"cell": {"a": 5.257, "c": 15.483}, "sites": [["Ca", "3a", 0, 0, 0], ["Hg", "3b", 0, 0, 0.5], ["F", "18f", 0.0064, 0.3189, 0.42]], "relaxed_in": "r²SCAN", "starting_structure": "a calculated one from the Alexandria database"}, "ground_state": {"method": "r²SCAN", "program": "dft", "energy_above_hull_meV_per_atom": 101}, "notes_on_the_results": {"notes": ["By their coarse meshes of k-points, the list's energies can be several meV off.", "The magnetic order is undecided, since the lowest states are too close to rank with confidence. One of them has opposed spins and no net moment, and the values are for another.", "No state is clearly lower than this one, of those found from five collinear starts. The list's distances and energies, per Hg, are from rougher runs with fewer k-points, on the structure relaxed from parallel spins. With the full k-points, and relaxed only where that promised a gain, the best other state lies 0.1 meV per Hg lower. That is so slight that parallel spins are shown by convention. The gap depends on the order: in r²SCAN and on the same k-points, another state, with opposed spins and no net moment, has a gap that is 0.17 eV wider. The list leaves out the state without moments, which lies at +589."]}}